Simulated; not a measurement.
{"formula": "Au13In2", "space_group": "P-1", "property": "Bader charges", "method": {"name": "r²SCAN, with Bader's analysis of the density", "program": "our DFT code", "known_error": "In our tests on over 100 crystals, our DFT code's and VASP's mean charges of an element differed by 0.01 e in the median, and by about 0.3 e at most, in perchlorates, where our DFT code's match a calculation with all the electrons."}, "notes": ["Sites are numbered by element in the order of the structure's list, and are given only where an element's atoms differ by 0.05 e or more.", "A Bader charge is not an oxidation state: in a salt it's usually smaller, and in an alloy it also counts how the atoms share the space.", "Our own script averages the atoms' charges, and gives any maximum of the density on a bond between two like atoms of a non-metal or metalloid to those atoms.", "Electrons between the atoms, as in an electride, count as an atom's unless the density has a maximum there.", "The values leave out spin–orbit coupling."], "values": {"mean_charges_e": {"Au": -0.15, "In": 0.94}, "charges_of_unlike_sites_e": {"Au1": -0.19, "Au2": -0.16, "Au3": -0.13, "Au4": -0.22, "Au5": -0.01, "Au6": -0.13, "Au7": -0.19}, "mean_basin_volumes_Å3": {"Au": 19.3, "In": 15.7}}, "structure": {"cell": {"a": 5.682, "b": 7.19, "c": 7.902, "alpha": 63.27, "beta": 87.44, "gamma": 78.49}, "sites": [["Au", "1a", 0, 0, 0], ["Au", "2i", 0.0062, 0.4292, 0.7738], ["Au", "2i", 0.1553, 0.7817, 0.785], ["Au", "2i", 0.2781, 0.1429, 0.4485], ["Au", "2i", 0.349, 0.3419, 0.0606], ["Au", "2i", 0.4189, 0.0846, 0.809], ["Au", "2i", 0.4965, 0.5032, 0.3152], ["In", "2i", 0.1637, 0.7996, 0.3929]], "relaxed_in": "r²SCAN", "starting_structure": "a calculated one from the Alexandria database"}, "ground_state": {"method": "r²SCAN", "program": "our DFT code", "energy_above_hull_meV_per_atom": 33, "magnetic_order": "none"}, "run_times": {"this_property": ["Our DFT code, r²SCAN single point with Bader charges (15 atoms, 378 k-points): 76 s on 16 vCPUs (Intel Xeon)."]}}